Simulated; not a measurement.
{"material": "Pm-3m HoTl(110) on Im-3m V(110)", "family": "joints between two conductors", "design": {"substrate": "V", "film": "HoTl", "fit": 1}, "method": "One abrupt interface between two stoichiometric slabs in vacuum, at 0 K, with the film strained to the substrate. Indices are on the axes of each space group's standard setting. Each crystal was relaxed beforehand in r²SCAN+rVV10 in VASP. The learned potential PET-MAD ranked its faces and endings, and with D3 chose the arrangement, and but for magnetic metals and some other magnets set the film's thinning and inner displacements and each slab's far face, which DFT holds as they are. r²SCAN+rVV10 in our DFT code (PAW, 480 eV, dipole correction) relaxed up to 6 Å on each side of the interface, and the same atoms of each slab alone, for up to three pairs of endings. The values are those of the pair with the highest work of separation less the cost of its two cuts, which is the potential's less what the bare slabs gain in DFT.", "check_against_measurements": {"summary": "The works were compared with published values for 30 pairs. The 6 pairs of solid elements, whose values rest on estimated surface energies, were 0.27 J/m² off (root mean square), but the 24 of a metal on a carbide, nitride or boride, mostly measured as liquid drops and then raised by 28% (the median by which the solid metals' calculated surface energies exceed their liquids' measured surface tensions), were 1.3 J/m² too high on average, and their differences hardly beat predicting none (1.15 against 1.26 J/m²). The work functions of 41 faces, nearly all of elements, were 0.31 eV off, and 0.11 eV too low on average. Works between other compounds, and the distance, are unchecked. About a fifth of the library was added after this comparison: most of its magnets, ordered alloys and semimetals, every crystal of over 24 atoms, and those with Pr, Nd or a noble gas.", "properties": {"work of separation": {"bar": "missed, with an error in a change of 1.18 J/m², against a bar of 0.45 and 1.44 for predicting no change", "least_change_taken_as_resolved": "1.45 J/m²"}, "contact potential": {"bar": "missed, with an error in a change of 0.41 eV, against a bar of 0.30 and 0.82 for predicting no change", "least_change_taken_as_resolved": "0.45 eV"}}}, "known_limit": "Where our DFT code holds a lanthanide's 4f shell in the core, it uses pslibrary's PAW files with an added f projector. That projector was set by agreement with VASP, so a repeat in VASP isn't wholly independent.", "warnings": ["V is taken to have no magnetic order, and so has no spin here, whether or not r²SCAN would give it a moment.", "The 4f electrons of Ho are held in the core, as for a trivalent atom, by pslibrary's PAW files with an added f projector that was set by agreement with VASP.", "Nothing tests how far the two crystals would react in time, or whether this interface could be grown. Other faces, endings or oxygen contents can give very different values."], "substrate": {"formula": "V", "space_group": "Im-3m", "lattice_lengths_A": [2.979, 2.979, 2.979], "face": "(110)", "cells_in_the_ending": 1, "outer_planes_before_relaxing": "V, V at 2.1 Å", "bare_work_function_eV": 4.98}, "film": {"formula": "HoTl", "space_group": "Pm-3m", "lattice_lengths_A": [3.731, 3.731, 3.731], "face": "(110)", "cells_in_the_ending": 1, "outer_planes_before_relaxing": "HoTl, HoTl at 2.6 Å", "on_the_relaxed_bare_face": "each element's outermost atom lies at a depth of 0.0 Å for Tl and 0.1 Å for Ho", "note": "The lattice lengths are the unstrained crystal's, and the bare levels the strained film's.", "bare_work_function_eV": 3.84}, "fit": "2 cells of HoTl(110) on 6 of V(110), with [1-10] along [1-1-1], in 37.6 Å² and 56 atoms; the film is strained by −2.2% and −2.2% in the plane and +2.4% along its normal", "values": {"work_of_separation_J_per_m2": 2.96, "shortest_distance_across_A": 2.74, "contact_potential_eV": -1.14}, "standard_errors": {}, "definitions": {"work_of_separation_J_per_m2": "The energy to part the interface into two relaxed slabs, with the film still strained.", "shortest_distance_across_A": "The shortest distance between an atom of the substrate and one of the film.", "contact_potential_eV": "The film's work function less the substrate's, on the bare faces that join."}, "search": ["the learned potential PET-MAD, with D3's dispersion, relaxed 32 placings, and has a work of separation of 3.14 J/m² for this one", "HoTl ends, before relaxing and in one cell of its face, in HoTl, HoTl at 2.6 Å", "the potential has no spin, and was given Y in place of Ho"], "other_endings": [], "bonding": "shortest distance across 2.74 Å (Ho–V, the film's atom first); contacts within 1.17 times their covalent radii and 0.7 Å of both atoms' shortest: Ho–V 15.9 per nm² at 2.74–3.42 Å, Tl–V 15.9 per nm² at 2.82–3.11 Å", "structure": {"cell_A": [[-5.16, 0.0, 0.0], [0.0, -7.297, 0.0], [0.0, 0.0, 38.4]], "symbols": "V V V V V V V V V V V V V V V V V V V V V V V V V V V V V V V V V V V V Ho Tl Ho Tl Ho Tl Ho Tl Ho Tl Ho Tl Ho Tl Ho Tl Ho Tl Ho Tl", "substrate_atoms": 36, "positions_from_the_learned_potential_A": [[-2.58, -3.66, 7.2], [-3.44, -4.87, 9.17], [-2.58, -3.65, 11.3], [-3.42, -4.87, 13.39], [-2.54, -3.65, 15.52], [-3.35, -4.82, 17.58], [-3.44, -1.23, 7.2], [-4.3, -2.44, 9.17], [-3.44, -1.22, 11.3], [-4.3, -2.43, 13.38], [-3.43, -1.19, 15.48], [-4.28, -2.41, 17.29], [-5.16, -3.66, 7.2], [-0.86, -4.87, 9.17], [-0.0, -3.65, 11.3], [-0.85, -4.86, 13.4], [-5.15, -3.65, 15.49], [-0.71, -4.83, 17.59], [-0.86, -1.23, 7.2], [-1.72, -2.44, 9.17], [-0.86, -1.22, 11.3], [-1.72, -2.43, 13.38], [-0.88, -1.19, 15.52], [-1.7, -2.42, 17.68], [-1.72, -6.09, 7.2], [-2.58, -0.01, 9.17], [-1.72, -6.08, 11.3], [-2.58, -7.29, 13.4], [-1.71, -6.07, 15.53], [-2.71, -7.3, 17.59], [-4.3, -6.09, 7.2], [-5.16, -0.01, 9.17], [-4.3, -6.08, 11.3], [-0.01, -7.29, 13.39], [-4.29, -6.07, 15.51], [-0.06, -0.02, 17.58], [-3.9, -2.41, 31.12], [-1.32, -4.24, 31.2], [-1.31, -2.4, 28.33], [-3.89, -4.22, 28.37], [-3.89, -2.39, 25.61], [-1.31, -4.22, 25.61], [-1.57, -2.4, 22.8], [-4.17, -4.2, 22.95], [-4.27, -2.41, 20.07], [-1.75, -4.2, 20.08], [-3.9, -6.06, 31.12], [-1.32, -0.59, 31.2], [-1.31, -6.05, 28.33], [-3.89, -0.57, 28.37], [-3.89, -6.04, 25.61], [-1.31, -0.57, 25.61], [-1.57, -6.05, 22.8], [-4.15, -0.6, 22.95], [-4.26, -6.07, 20.2], [-1.64, -0.62, 20.07]], "relaxed_positions_A": [[-2.58, -3.66, 7.2], [-3.44, -4.87, 9.17], [-2.58, -3.65, 11.3], [-3.43, -4.88, 13.38], [-2.54, -3.67, 15.51], [-3.37, -4.82, 17.57], [-3.44, -1.23, 7.2], [-4.3, -2.44, 9.17], [-3.44, -1.22, 11.3], [-4.3, -2.43, 13.35], [-3.43, -1.18, 15.45], [-4.29, -2.41, 17.21], [-5.16, -3.66, 7.2], [-0.86, -4.87, 9.17], [-0.0, -3.65, 11.3], [-0.85, -4.86, 13.39], [-5.15, -3.68, 15.45], [-0.73, -4.82, 17.55], [-0.86, -1.23, 7.2], [-1.72, -2.44, 9.17], [-0.86, -1.22, 11.3], [-1.72, -2.43, 13.37], [-0.89, -1.19, 15.51], [-1.71, -2.43, 17.65], [-1.72, -6.09, 7.2], [-2.58, -0.01, 9.17], [-1.72, -6.08, 11.3], [-2.58, -7.3, 13.4], [-1.71, -6.08, 15.49], [-2.69, -7.33, 17.55], [-4.3, -6.09, 7.2], [-5.16, -0.01, 9.17], [-4.3, -6.08, 11.3], [0.0, -7.27, 13.38], [-4.29, -6.07, 15.49], [-0.04, -0.01, 17.57], [-4.16, -2.42, 31.08], [-1.59, -4.24, 31.16], [-1.58, -2.4, 28.3], [-4.15, -4.23, 28.33], [-4.15, -2.4, 25.58], [-1.57, -4.22, 25.58], [-1.59, -2.4, 22.77], [-4.18, -4.2, 22.9], [-4.23, -2.41, 19.95], [-1.7, -4.19, 20.12], [-4.16, -6.07, 31.08], [-1.59, -0.59, 31.16], [-1.58, -6.05, 28.3], [-4.15, -0.58, 28.33], [-4.15, -6.05, 25.58], [-1.57, -0.58, 25.58], [-1.59, -6.05, 22.8], [-4.16, -0.6, 22.91], [-4.22, -6.07, 20.16], [-1.61, -0.63, 20.1]], "largest_force_eV_per_A": 0.042}, "run_times": ["structure search with the learned potential PET-MAD and D3 (56 atoms): 57 s on 16 vCPUs (AMD EPYC).", "r²SCAN+rVV10 relaxation of a slab in our DFT code, 3 runs (20 to 56 atoms): 36 to 131 s each on 16 vCPUs (AMD EPYC, Intel Xeon).", "r²SCAN+rVV10 single point of a slab in our DFT code, 3 runs (20 to 56 atoms): 34 to 256 s each on 16 vCPUs (AMD EPYC, Intel Xeon)."]}